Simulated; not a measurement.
{"formula": "Ba3SrZn2", "space_group": "P4mm", "property": "orbital make-up of the electronic states", "method": {"name": "r²SCAN+rVV10, with Löwdin's projections of the states", "program": "our DFT code", "known_error": "In our tests on 61 crystals, our DFT code and VASP agreed within 0.05 eV on a centre and 1 point on a share nine times in ten, but another choice of orbitals often changes a share by 10 to 60% of itself, and typically moves a centre by 0.1 eV, or by 0.3 for an early metal's d and 0.7 for a metal's p."}, "notes": ["Our DFT code projects the states on free atoms' orbitals, made orthogonal by Löwdin's method, and our own script averages over energy, so counts and shares are approximate.", "A shell's centre is the mean energy of the middle 80% of its filled states, over all its element's atoms, and its marks are the means around their 10% and 90% points. Its count includes its share of the bonds, so a formally empty shell has one too.", "In our tests against measurement (in arXiv:1505.05245 and arXiv:2007.11150), r²SCAN put the d states of Zn and Cd 1.6 to 3.2 eV too high.", "Energies are from the Fermi level, and states are counted down to −17 eV. A shell may have gaps between its marks, so its centre is a mean and needn't be a level. Weight in a distant band can pull a mark far out, and the centre too.", "Densities of states are of both spins, and are converged to about 5%, except beside narrow peaks and in dips. Those at the Fermi level are averaged over about 0.1 eV, so beside a steep edge they take in its tail.", "The rest of the states lies in shells that aren't named, such as most elements' outer s, or in no orbital, as between the atoms. Most metals' empty p shells aren't projected on, so their neighbours' counts and shares take in part of that weight.", "The empty d shells of Ba and Sr are projected on for the shares, and not for the counts.", "The d shells of Ba and Sr are wide enough to take in part of the neighbours' states, so their weight at the Fermi level can be too high.", "These states are calculated without spin–orbit coupling, which would split Ba 5p."], "caution": "The crystal's structure or ground state is in some doubt; see the notes after the results.", "values": {"filled_shells": {"Ba 5p": {"electrons_per_atom": 6.0, "centre_eV": -14.29, "lower_mark_eV": -14.6, "upper_mark_eV": -14.0}, "Zn 3d": {"electrons_per_atom": 10.0, "centre_eV": -7.12, "lower_mark_eV": -7.2, "upper_mark_eV": -7.1}}, "states_at_the_fermi_level_per_eV_per_atom": 0.89, "mean_states_per_eV_per_atom_in_ranges_from_the_fermi_level": {"−1.5 to 0 eV": 0.82, "−0.3 to 0 eV": 1.01, "0 to 0.3 eV": 0.71, "0 to 1.5 eV": 1.01}, "shares_at_the_fermi_level_percent": {"Ba 5d": 54, "Sr 4d": 15, "the rest": 30}, "states_at_the_fermi_level_per_eV_per_atom_of_its_element": {"Ba 5d": 0.97, "Sr 4d": 0.82, "Zn 3d": 0.008}}, "structure": {"cell": {"a": 4.066, "c": 14.908}, "sites": [["Ba", "1a", 0, 0, 0], ["Ba", "1a", 0, 0, 0.256], ["Ba", "1b", 0.5, 0.5, 0.5094], ["Sr", "1b", 0.5, 0.5, 0.7606], ["Zn", "1a", 0, 0, 0.6419], ["Zn", "1b", 0.5, 0.5, 0.1293]], "relaxed_in": "r²SCAN+rVV10", "starting_structure": "a calculated one from the Open Quantum Materials Database"}, "ground_state": {"method": "r²SCAN+rVV10", "program": "our DFT code", "energy_above_hull_meV_per_atom": 3, "magnetic_order": "antiferromagnetic", "kind_of_order_is_decided_in_this_method": false}, "notes_on_the_results": {"notes": ["Within 1.5 eV of the Fermi level the density of states, per eV and atom and averaged over about 0.1 eV, is highest (1.36) at the upper end of that range. Within 1.5 eV of the Fermi level it is lowest (0.40) at the lower end of that range.", "The remaining notes are on the crystal's structure and ground state.", "The magnetic order is undecided, since the lowest states are too close to rank with confidence. Only some starts reach its moments, and DFT often gives such a metal moments that the real one lacks, so this one's may not be real."]}, "run_times": {"this_property": ["Our DFT code, r²SCAN+rVV10 single point with density of states, 4 runs (12 atoms, 243 k-points, 768-point k-mesh for the density of states, spin-polarised): 3.5 to 8.0 min each on 16 vCPUs (AMD EPYC), summing to 22 min.", "Of these, the runs added for the analysis of the shells (methods run: r²SCAN+rVV10) used 3.0 vCPU-hours.", "Of these, the runs added for the analysis of the Fermi level (methods run: r²SCAN+rVV10) used 2.9 vCPU-hours.", "A calculation may also rest on runs that weren't added for it."]}}